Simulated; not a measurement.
{"formula": "HfCo4Cu", "space_group": "F-43m", "property": "plasma frequency and Fermi velocity", "method": {"name": "r²SCAN", "program": "The DFT code and BoltzTraP2 26.3.1", "known_error": "In our tests on 28 metals, its plasma frequencies missed the measured ones by 13% in the median and were mostly too high, most of all in the magnets Fe and FeSn, at 1.7 and 2.6 times the measured."}, "notes": ["BoltzTraP2 interpolated the bands from 104 irreducible k-points. The sums over the Fermi surface are at 300 K, without spin–orbit coupling. The plasma frequency is Drude's, unscreened. All electrons are taken to have one mean free path λ, which isn't calculated. Correlations that make electrons heavier are left out.", "These are the figures of the magnetic order that is given, and can change much with that order.", "The remaining notes are on the crystal's structure and ground state.", "r²SCAN puts the magnetic metals Cr, Fe and Co too low in energy beside many of their compounds, so one that has been made can seem unstable, most of all where that element is among its competing phases.", "r²SCAN can give a metal moments that are too large, or that the real one lacks, and can choose the wrong order."], "structure": {"cell": {"a": 6.709}, "sites": [["Hf", "4a", 0, 0, 0], ["Co", "16e", 0.625, 0.625, 0.625], ["Cu", "4c", 0.25, 0.25, 0.25]], "relaxed_in": "r²SCAN", "starting_structure": "a calculated one from the Alexandria database"}, "values": {"plasma_frequency_eV": 4.29, "rms_fermi_velocity_1e5_m_per_s": 2.92, "resistivity_times_mean_free_path_1e-16_ohm_m2": 9.11, "spin_polarisation_of_current_percent": 28}, "ground_state": {"method": "r²SCAN", "program": "dft", "energy_above_hull_meV_per_atom": 57, "magnetic_order": "ferromagnetic"}, "notes_on_the_results": {"notes": ["The mean plasma frequency is 3.43 eV for the majority spin and 2.58 eV for the minority spin, which add in squares. In these sums the two spins have 0.23 and 0.81 states per eV and atom, with root-mean-square velocities of 4.98 and 1.99 × 10⁵ m/s. With one relaxation time, the current's spin polarisation is 28%, in favour of the majority spin."]}, "run_times": {"this_property": ["r²SCAN single point with band energies, 2 runs (6 atoms, 11×11×11 k-mesh, spin-polarised): 23 s (bands at 45 k-points) and 50 s (bands at 104 k-points) on 4 vCPUs (AMD EPYC).", "r²SCAN single point with band energies (6 atoms, 11×11×11 k-mesh, bands at 320 k-points, spin-polarised): 23 s on 16 vCPUs (AMD EPYC).", "BoltzTraP2, band interpolation and Boltzmann transport, 2 runs (6 atoms, 13 bands): 11 s (45 irreducible k-points) and 11 s (104 irreducible k-points) on 4 vCPUs (AMD EPYC).", "Together these used 12 vCPU-minutes."]}}